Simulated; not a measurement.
{"formula": "AsOF", "space_group": "Cc", "property": "infrared spectrum", "method": {"name": "r²SCAN+rVV10, from the harmonic vibrations at Γ and the Born charges, with the response to a field in r²SCAN", "program": "dft", "known_error": "In our tests of r²SCAN on 200 measured infrared and Raman lines of 41 crystals, half of the frequencies were within 1.6% and nine in ten within 7%, soft ones worst, but no intensity was compared with a measurement."}, "notes": ["By symmetry, the optical modes are 7A′ + 8A″, seen in both Raman and infrared spectra.", "Only a few kinds of bond are examined in naming a mode's motion, so it may also stretch others.", "The lines are at their harmonic, transverse frequencies. Stability away from Γ wasn't calculated. Intensities are areas, averaged over directions and for a mole of the formula as it's written. A relative one has the largest as 100. Brackets give the direction of the field that is absorbed. Only the main shares of the kinetic energy are given.", "The remaining notes are on the crystal's structure and ground state.", "The gap in r²SCAN+rVV10 is typically 20 to 30% too narrow, by our tests."], "caution": "The crystal's structure or ground state is in some doubt; see the notes after the results.", "structure": {"cell": {"a": 4.548, "b": 9.196, "c": 4.556, "beta": 94}, "sites": [["As", "4a", 0, 0.1186, 0], ["O", "4a", 0.0351, 0.0651, 0.374], ["F", "4a", 0.1078, 0.3839, 0.4615]], "relaxed_in": "r²SCAN+rVV10", "starting_structure": "a calculated one from the Alexandria database"}, "values": {"infrared_active_lines": 15, "strongest_line_cm-1": 636, "its_intensity_km_per_mol": 725, "total_intensity_km_per_mol": 1518, "highest_polar_longitudinal_frequency_cm-1": 842, "lines": [{"frequency_cm-1": 62, "symmetry": "A″ (∥ b)", "relative_intensity": 0, "raman_active": true, "kinetic_energy": "As 56%, F 42%"}, {"frequency_cm-1": 94, "symmetry": "A″ (∥ b)", "relative_intensity": 0, "raman_active": true, "kinetic_energy": "F 64%, O 25%"}, {"frequency_cm-1": 113, "symmetry": "A′ (⊥ b)", "relative_intensity": 0, "raman_active": true, "kinetic_energy": "F 76%, O 16%"}, {"frequency_cm-1": 173, "symmetry": "A′ (⊥ b)", "relative_intensity": 2, "raman_active": true, "kinetic_energy": "F 79%"}, {"frequency_cm-1": 213, "symmetry": "A″ (∥ b)", "relative_intensity": 2, "raman_active": true, "kinetic_energy": "F 60%, As 31%"}, {"frequency_cm-1": 218, "symmetry": "A′ (⊥ b)", "relative_intensity": 5, "raman_active": true, "kinetic_energy": "As 61%, O 33%"}, {"frequency_cm-1": 277, "symmetry": "A″ (∥ b)", "relative_intensity": 1, "raman_active": true, "kinetic_energy": "As 54%, O 31%, F 15%"}, {"frequency_cm-1": 313, "symmetry": "A″ (∥ b)", "relative_intensity": 0, "raman_active": true, "kinetic_energy": "O 43%, As 34%, F 23%"}, {"frequency_cm-1": 363, "symmetry": "A′ (⊥ b)", "relative_intensity": 3, "raman_active": true, "kinetic_energy": "O 54%, F 24%, As 22%"}, {"frequency_cm-1": 480, "symmetry": "A′ (⊥ b)", "relative_intensity": 12, "raman_active": true, "kinetic_energy": "O 66%, As 31%", "motion": "stretches As–O"}, {"frequency_cm-1": 519, "symmetry": "A″ (∥ b)", "relative_intensity": 11, "raman_active": true, "kinetic_energy": "F 67%, As 21%", "motion": "stretches As–F"}, {"frequency_cm-1": 552, "symmetry": "A′ (⊥ b)", "relative_intensity": 40, "raman_active": true, "kinetic_energy": "F 78%, As 19%", "motion": "stretches As–F"}, {"frequency_cm-1": 584, "symmetry": "A″ (∥ b)", "relative_intensity": 8, "raman_active": true, "kinetic_energy": "O 76%, As 15%"}, {"frequency_cm-1": 636, "symmetry": "A′ (⊥ b)", "relative_intensity": 100, "raman_active": true, "kinetic_energy": "O 91%", "motion": "stretches As–O"}, {"frequency_cm-1": 794, "symmetry": "A″ (∥ b)", "relative_intensity": 24, "raman_active": true, "kinetic_energy": "O 88%", "motion": "stretches As–O"}]}, "ground_state": {"method": "r²SCAN+rVV10", "program": "dft", "energy_above_hull_meV_per_atom": 0, "magnetic_order": "none"}, "notes_on_the_results": {"notes": ["The Born charges, as means over directions and each element's atoms, are 2.86 for As, −1.77 for O and −1.09 for F. A line's dipole needn't follow from the mean Born charges, since their principal values run from 2.29 to 3.45 for As, from −3.58 to −0.61 for O and from −2.14 to −0.54 for F.", "The remaining notes are on the crystal's structure and ground state.", "Learned potentials relaxed some other structures of this formula and put them higher, and DFT didn't calculate them, so one may still be lower."]}, "run_times": {"this_property": ["r²SCAN+rVV10 finite-difference Γ-point phonons with their ground state (6 atoms, 90 k-points): 27 s on 16 vCPUs (AMD EPYC).", "r²SCAN DFPT permittivity and Born charges with their ground state (6 atoms, 90 k-points, further k-points of its own for the field's response): 24 s on 4 vCPUs (AMD EPYC).", "Together these used 8.8 vCPU-minutes."]}}